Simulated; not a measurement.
{"formula": "Rb2AcPuS4", "space_group": "P2/m", "property": "magnetic ordering temperature, exchange couplings and magnons", "method": {"name": "r²SCAN+rVV10 fit to collinear orders' energies, with a classical Monte Carlo", "program": "The DFT code and UppASD 6.0.2", "known_error": "Our tests had too few crystals with such spins to give its error."}, "notes": ["These values belong to the calculated collinear order, which may well not be the real one, and another order would have others.", "The couplings are from the energies of collinear orders, with the relaxed crystal held. 16 runs were made, in cells of up to 32 atoms. The k-meshes have 20 to 48 points.", "The Curie–Weiss temperature is much rougher than an ordering temperature, and can have the wrong sign where couplings compete.", "With the same couplings, quantum spins S would have mean-field and Curie–Weiss temperatures (S + 1)/S times as large as these classical ones.", "The remaining notes are on the crystal's structure and ground state.", "A partly filled 5f shell has several states in r²SCAN, and a calculation can end in one that is up to 0.1 eV per atom above the lowest, with another gap and another ranking of the magnetic orders.", "r²SCAN puts the filled 5f levels of plutonium too high and the empty ones too low, so the real gap may be much wider than r²SCAN's.", "With spin–orbit coupling a gap in r²SCAN+rVV10 is usually too narrow, so it needn't be nearer the real one than the gap without.", "r²SCAN+rVV10 can choose the wrong magnetic order, or give one to a crystal that really has none."], "caution": "Some of these results are doubtful; see the notes after them.", "structure": {"cell": {"a": 7.435, "b": 4.317, "c": 7.998, "beta": 108.14}, "sites": [["Rb", "1a", 0, 0, 0], ["Rb", "1e", 0.5, 0.5, 0], ["Ac", "1f", 0, 0.5, 0.5], ["Pu", "1g", 0.5, 0, 0.5], ["S", "2m", 0.2483, 0, 0.7045], ["S", "2n", 0.2808, 0.5, 0.3027]], "relaxed_in": "r²SCAN+rVV10", "starting_structure": "a calculated one from the Alexandria database"}, "values": {"curie_temperature_K": null}, "ground_state": {"method": "r²SCAN+rVV10", "program": "dft", "energy_above_hull_meV_per_atom": 14, "magnetic_order": "ferromagnetic", "kind_of_order_is_decided_in_this_method": false}, "notes_on_the_results": {"notes": ["The fit is too poor for any of the figures below to be given as a value. Such a misfit comes from couplings of more than two spins, from orbitals that are filled differently in different orders, or from longer couplings than could be fitted.", "They are fitted to E = −Σ J e·e over pairs of unit vectors, so a positive J favours parallel spins. There are 5 couplings, out to 8.6 Å, which take in those of longer bonds. Of the couplings, 3 are too small to tell from none, and taken as none. The fit misses the energies by 0.03 meV per spin, where those energies span 0.35 meV per spin. The spins are Pu 5.0 μB, by the orders' net moments. Spin–orbit coupling is left out, and the functional describes the f moments of Pu badly, so what follows may be far from the truth.", "The chief couplings in meV, each with the first atom's number of such neighbours: Pu–Pu +0.06 (2 at 4.32 Å), +0.05 (4 at 8.60 Å).", "All of one atom's couplings add up to: Pu +0.32 meV.", "In the model this order is stable against every small turn, so no spiral, canting or other order lies lower.", "In a classical Monte Carlo (UppASD) it orders at 0.67 K, against 1.2 K in mean field. In one direction its order has next to no stiffness, since its layers or chains are hardly coupled or since couplings cancel, and a lone layer or chain of such spins never quite orders. So the Monte Carlo's figure is only an estimate: the temperature at which the order spreads across the finite sample that was simulated, or across one of its layers. Whether and where the real crystal orders would depend on its anisotropy and on quantum fluctuations, which are left out. The Curie–Weiss temperature is +1.2 K for these classical spins.", "Magnons, by UppASD's linear spin-wave theory without anisotropy: their band is 0.25 meV wide, and the long waves depend too much on distant couplings to be settled.", "The remaining notes are on the crystal's structure and ground state.", "The ground state's moments on plutonium are the spins alone, without the orbital moments that spin–orbit coupling brings. The real moments on plutonium, and their order, may be quite different, or they may vanish.", "The magnetic order is undecided, since the lowest states are too close to rank with confidence."]}, "run_times": {"this_property": ["r²SCAN+rVV10 single point, 16 runs (spin-polarised): from 46 s (16 atoms, 48 k-points) to 3.8 min (32 atoms, 20 k-points) on 16 vCPUs (Intel Xeon), summing to 22 min.", "UppASD, classical Heisenberg Monte Carlo temperature scan with the model's ground state and spin waves (1 spin and 3 couplings per cell, supercells of some thousands of spins): 40 s on 16 vCPUs (AMD EPYC).", "Together these used 6.0 vCPU-hours."]}}